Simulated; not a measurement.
{"formula": "Li3LaSm2Se6", "space_group": "C2/m", "property": "effective masses", "method": {"name": "r²SCAN without spin–orbit coupling or phonons, as the bare bands' conductivity masses, averaged over each edge's carriers at 300 K", "program": "Our DFT code and BoltzTraP2 26.3.1", "known_error": "We have no test with 4f electrons in the core, and in our tests against HSE06 with spin–orbit coupling, r²SCAN's mean masses were 8% off for the electrons of 12 semiconductors and 13% off for the holes of nine, which were mostly too light."}, "notes": ["A carrier's mass is the harmonic mean over directions.", "The distance to the next band is the least at one k-point, among the states within 0.1 eV of the edge.", "Real 4f levels, which are left out, can lie within the gap, and then take the place of a band edge.", "Coordinates of k are in the reciprocal axes of the conventional cell.", "The remaining notes are on the crystal's structure and ground state.", "Sm is calculated as trivalent, with its 4f electrons held in the core, so their moment and levels are left out. Its PAW file is pslibrary's, regenerated with an added f projector that was set by agreement with VASP.", "Sm's empty 4f level may really lie below the conduction band, and narrow the gap.", "The gap in r²SCAN is typically 20 to 30% too narrow, by our tests."], "values": {"electron_mass_mₑ": 0.48, "electron_masses_by_direction_mₑ": {"along b": 0.46, "at 9° from a": 0.47, "at 9° from the normal to the ab plane": 0.52}, "electron_density_of_states_mass_mₑ": 1.1, "effective_density_of_conduction_states_at_300_K_per_cm3": 3.1e+19, "conduction_bottom_at": "zone-boundary point k = (0, 1, 0)", "distance_to_the_next_conduction_band_eV": 0.4, "hole_mass_mₑ": 0.83, "hole_masses_by_direction_mₑ": {"normal to the ab plane": 0.38, "along b": 2.0, "along a": 2.0}, "hole_density_of_states_mass_mₑ": 1.9, "effective_density_of_valence_states_at_300_K_per_cm3": 6.3e+19, "valence_top_at": "Γ", "distance_to_the_next_valence_band_eV": 0.14}, "structure": {"cell": {"a": 7.266, "b": 12.598, "c": 6.952, "beta": 110.28}, "sites": [["Li", "2a", 0, 0, 0], ["Li", "4g", 0, 0.3285, 0], ["La", "2d", 0, 0.5, 0.5], ["Sm", "4h", 0, 0.1663, 0.5], ["Se", "4i", 0.2444, 0, 0.7577], ["Se", "8j", 0.2447, 0.1706, 0.244]], "relaxed_in": "r²SCAN", "starting_structure": "a calculated one from the Alexandria database"}, "ground_state": {"method": "r²SCAN", "program": "our DFT code", "energy_above_hull_meV_per_atom": 12, "magnetic_order_without_4f_moments": "none"}, "run_times": {"this_property": ["Our DFT code, r²SCAN single point with band energies, 6 runs (12 atoms, 36 k-points): from 7 s (bands at 63 k-points) to 23 s (bands at 320 k-points) on 16 vCPUs (Intel Xeon), summing to 1.9 min.", "BoltzTraP2, band interpolation and Boltzmann transport (12 atoms, 6 bands, 699 irreducible k-points): 31 s on 4 vCPUs (AMD EPYC).", "Together these used 33 vCPU-minutes."]}}